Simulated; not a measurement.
{"step": "HCOOH* → HCO* + OH*", "face": "Rh(111)", "about": "Part of a network of reactions for the thermal atomic layer deposition of Rh on itself. The slab was cut from the crystal at rev-vdW-DF2's lattice (a = 3.811 Å), and is 6.6 Å thick, with its lowest 50% of atoms held. In rev-vdW-DF2's tests of this slab with Cl, CO and an adatom, a finer k-mesh than the energies' moved an energy of adsorption by up to 0.01 eV (0.6%), a wider cell (where the site was the same) by 0.04 eV (2.1%), and more held layers by 0.06 eV (3.0%), where the percentages are of those energies' mean size. The clean slab has no moment in rev-vdW-DF2, but r²SCAN+rVV10 has a magnetic state that is 3 meV an atom lower, which isn't used.", "method": "Plane-wave PAW DFT in our DFT code. rev-vdW-DF2 made the structures and vibrations, from starts that learned potentials proposed, and r²SCAN+rVV10, optB88-vdW and RPBE are single points on those structures. optB88-vdW is close kin to rev-vdW-DF2, so their agreement shows little, and RPBE has no dispersion, so it binds large fragments too weakly. A star marks what is adsorbed. Each fragment is alone in its cell on a clean face, where a film that grows is crowded and rough. Energies are electronic, with no zero-point energy unless they say so. The slab is Rh64, with its lowest 32 atoms held, in a cell of 1.01 nm² by 25 Å, with a dipole correction. Its k-mesh is 2×2 shifted for structures and 3×3 shifted for energies, which are extrapolated from a Gaussian smearing of 0.2 eV. Each energy had a search for lower electronic states. rev-vdW-DF2's also tested for a magnet, and the other methods have spin only where it found one. Wavenumbers are with the slab held still, so by the reduced mass the stretch of a bond to one of its atoms is too low, by up to about half where that atom is much the lighter. Reactants and products are each at their lowest found, and apart, from runs that aren't among those timed here. Free molecules and solids were relaxed in rev-vdW-DF2 too, in cells and meshes of their own, and each method has one cutoff for them and the slab. Atoms count as bonded within 1.22 times the sum of their covalent radii plus 0.1 Å, and hollows of different stacking aren't told apart.", "search": "The learned potential PET-MAD began 18 scans and 40 guesses with the bonds half made, and refined the lowest, which it also tried at 24 other places. Another learned potential climbed from 32 copies of the lowest tops. DFT tried 1 of the lowest paths, and a lower one may exist. Moves between sites and conformers are taken to be faster than the step. One calculator jumped between all these structures, which is the likely cause of any warning on its trajectory's energy.", "known_errors": ["Against 15 barriers of small molecules on Ru, Rh, Ir and NiAl, derived from measurements (three are those of functionals that match molecular beams, one of them RPBE), the mean absolute error was 0.41 eV (46% of the mean size) in rev-vdW-DF2, 0.50 (55%) in r²SCAN+rVV10, 0.35 (39%) in optB88-vdW and 0.16 (18%) in RPBE. On average rev-vdW-DF2 put the 7 from the gas 0.56 eV (77%) too low, the 5 splittings on the surface 0.29 eV (31%) too low and the 3 recombinations 0.28 eV (22%) too high. In rev-vdW-DF2, 29 differences between them of over 0.2 eV (0.87 on average) were 58% off, and 86% had the right sign. So rev-vdW-DF2 missed our pass mark (0.2 eV and 25%, with differences under 50% off and 85% right in sign). RPBE met it. Trends between faces are barely tested. No measured case had a halogen, a precursor or a large ligand, or was on Mo or a silicide.", "A random 162 steps were searched again on PET-MAD alone, about three times as hard and from another seed. In rev-vdW-DF2 its top was over 0.1 eV lower (about 14% of a typical barrier) in 24, and that much higher in 11. Only 10 of the lower ones were converged saddles that lead to the products, and those were at most 0.5 eV lower.", "As a test of the program alone, VASP made r²SCAN+rVV10 single points on the same structures for 1099 steps of smaller fragments without spin. Its barriers differed from our DFT code's by a mean 0.004 eV (0.6% of their mean size), and by at most 0.03."], "outcome": "The top is a saddle that was converged on DFT's forces, with a negative curvature along its mode. DFT relaxations from its two sides gave the structures before and after it. Those could stop at 0.05 eV/Å, so either may be a shelf and no true minimum.", "top_above_the_reactants_eV": {"rev-vdW-DF2": 0.52, "r²SCAN+rVV10": 0.45, "optB88-vdW": 0.5, "RPBE": 0.79, "range": "0.34 eV, 60% of their mean size (0.07 eV without RPBE)"}, "top_above_the_free_molecule_eV": {"rev-vdW-DF2": -0.22, "r²SCAN+rVV10": -0.48, "optB88-vdW": -0.27, "RPBE": 0.71, "range": "1.19 eV, 283% of their mean size (0.26 eV without RPBE)", "signs": "differ, but only by RPBE's"}, "reaction_energy_eV": {"rev-vdW-DF2": -0.04, "r²SCAN+rVV10": -0.22, "optB88-vdW": 0.0, "RPBE": 0.39, "range": "0.61 eV, 375% of their mean size (0.22 eV without RPBE)", "signs": "differ, but only by RPBE's"}, "rates": {"about": "By transition-state theory, at kT/h over the highest in free energy of the top and the two sides, with no tunnelling, diffusion or count of equivalent paths. Where two fragments meet, a constant is per site, and is to be multiplied by both coverages. The adsorbate's atoms vibrate harmonically on a rigid slab, with imaginary modes and those under 50 cm⁻¹ raised to that, which understates the entropy of what is loosely bound.", "°C": [200, 300, 400], "forward": {"rev-vdW-DF2_zero_point_change_to_the_top_eV": -0.06, "rev-vdW-DF2_prefactor_over_the_top_at_300_°C_per_s": "7.0e+11", "log10_rate_constant_per_s": {"rev-vdW-DF2": [6.9, 7.8, 8.4], "r²SCAN+rVV10": [7.7, 8.4, 9.0], "optB88-vdW": [7.2, 8.0, 8.6], "RPBE": [4.0, 5.4, 6.4], "range": [3.7, 3.0, 2.6], "range_without_RPBE": [0.8, 0.6, 0.6]}}, "backward": {"rev-vdW-DF2_zero_point_change_to_the_top_eV": 0.03, "rev-vdW-DF2_prefactor_over_the_top_at_300_°C_per_s": "5.7e+12", "log10_rate_constant_per_s": {"rev-vdW-DF2": [6.4, 7.5, 8.3], "r²SCAN+rVV10": [5.3, 6.6, 7.5], "optB88-vdW": [7.1, 8.1, 8.8], "RPBE": [8.2, 9.0, 9.5], "range": [2.9, 2.4, 2.0], "range_without_RPBE": [1.8, 1.5, 1.3]}}, "from_the_gas": {"about": "Of an ideal gas that is trapped at every collision, and then either leaves or takes this step, on 15 sites a nm².", "collisions_per_site_and_s_at_10_Pa": [12000.0, 11000.0, 10000.0], "log10_chance_per_collision": {"rev-vdW-DF2": [-2.1, -2.4, -2.6], "r²SCAN+rVV10": [-0.1, -0.3, -0.7], "optB88-vdW": [-1.5, -1.9, -2.2], "RPBE": [-11.9, -10.5, -9.5], "range": [11.8, 10.2, 8.8], "range_without_RPBE": [2.0, 2.1, 1.9]}}}, "in_rev-vdW-DF2": {"apart": {"HCOOH*": "O to 1 Rh", "HCO*": "C to 2 Rh; O to 1 Rh", "OH*": "O to 3 Rh"}, "along_the_path": {"before": {"eV_against_the_top_on_the_structures_mesh": -0.25, "parting_C2–O4_Å": 1.49, "bonded": "O to 1 Rh (×2); C to 1 Rh"}, "top": {"eV_against_the_top_on_the_structures_mesh": 0.0, "parting_C2–O4_Å": 2.03, "bonded": "O to 1 Rh (×2); C to 1 Rh"}, "after": {"eV_against_the_top_on_the_structures_mesh": -0.49, "parting_C2–O4_Å": 3.59, "bonded": "O to 1 Rh; C to 1 Rh; O to 2 Rh"}}, "at_the_top": {"bonds_to_the_slab_Å": {"O1–Rh(s)": [2.12], "C2–Rh(s)": [1.99], "O4–Rh(s)": [2.04]}, "own_bonds_Å": {"O1–C2": 1.26, "C2–H3": 1.1, "O4–H5": 0.98}, "bader_charge_e": -0.56, "bader_charges_e": {"O1": -1.05, "C2": 0.79, "H3": 0.1, "O4": -0.93, "H5": 0.54}, "work_function_eV": {"clean": 5.43, "with_it": 5.19}, "d_band_centre_of_the_bonded_atoms_when_clean_eV": -1.77, "largest_move_of_a_slab_atom_Å": 0.15, "wavenumbers_cm-1": "250i 103 139 206 344 362 421 526 593 768 854 1137 1349 2930 3584", "structure_Å": "O1 0.00 0.00 2.07; C2 -0.31 -1.22 1.96; H3 -0.66 -1.78 2.84; O4 1.51 -2.12 2.05; H5 2.04 -1.44 2.52; Rh(s) 0.47 0.50 0.07; Rh(s) -0.85 -1.86 0.15; Rh(s) 1.86 -1.91 0.06"}}, "notes": ["No barrier was sought between the gas and its adsorbed state."], "run_times": ["a search for a fragment's poses with the learned potential PET-MAD (69 atoms): 564 s on 16 vCPUs (AMD EPYC).", "a search for a step's saddles with the learned potential PET-MAD (69 atoms): 431 s on 16 vCPUs (AMD EPYC).", "rev-vdW-DF2 search for a saddle and its ends in our DFT code, with the learned potential PET-MAD choosing the steps (69 atoms): 457 s on 16 vCPUs (AMD EPYC).", "rev-vdW-DF2 relaxation of a slab in our DFT code (64 atoms): 27 s on 16 vCPUs (AMD EPYC).", "rev-vdW-DF2 single point on a slab in our DFT code, with a search for lower electronic states, 3 runs (64 to 69 atoms): 18 to 328 s each on 16 vCPUs (AMD EPYC).", "r²SCAN+rVV10 single point on a slab in our DFT code, with a search for lower electronic states, 2 runs (64 to 69 atoms): 101 to 176 s each on 16 vCPUs (AMD EPYC).", "optB88-vdW single point on a slab in our DFT code, with a search for lower electronic states, 2 runs (64 to 69 atoms): 40 to 74 s each on 16 vCPUs (AMD EPYC).", "RPBE single point on a slab in our DFT code, with a search for lower electronic states, 2 runs (64 to 69 atoms): 29 to 44 s each on 16 vCPUs (AMD EPYC).", "searches for saddles and their ends with a learned potential, and not DFT (69 atoms): 20 s on one shared H100.", "rev-vdW-DF2 force constants of an adsorbate by finite differences in our DFT code (69 atoms): 561 s on 16 vCPUs (AMD EPYC)."]}